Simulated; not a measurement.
{"formula": "Sc2Mg3Pd4", "space_group": "P-3m1", "property": "plasma frequency and Fermi velocity", "method": {"name": "r²SCAN", "program": "The DFT code and BoltzTraP2 26.3.1", "known_error": "In our tests on 28 metals, its plasma frequencies missed the measured ones by 13% in the median and were mostly too high, most of all in the magnets Fe and FeSn, at 1.7 and 2.6 times the measured."}, "notes": ["BoltzTraP2 interpolated the bands from 429 irreducible k-points. The sums over the Fermi surface are at 300 K, without spin–orbit coupling. The plasma frequency is Drude's, unscreened. All electrons are taken to have one mean free path λ, which isn't calculated. Correlations that make electrons heavier are left out."], "values": {"plasma_frequency_eV": 4.91, "rms_fermi_velocity_1e5_m_per_s": 5.48, "resistivity_times_mean_free_path_1e-16_ohm_m2": 11.8, "lowest_plasma_frequency_eV": 4.76, "highest_plasma_frequency_eV": 4.98, "resistivity_times_mean_free_path_along_best_axis_1e-16_ohm_m2": 11.3, "resistivity_times_mean_free_path_along_worst_axis_1e-16_ohm_m2": 13.2}, "structure": {"cell": {"a": 4.55, "c": 8.694}, "sites": [["Sc", "2d", "1/3", "2/3", 0.209], ["Mg", "1a", 0, 0, 0], ["Mg", "2d", "1/3", "2/3", 0.5767], ["Pd", "2c", 0, 0, 0.3335], ["Pd", "2d", "1/3", "2/3", 0.8897]], "relaxed_in": "r²SCAN", "starting_structure": "a calculated one from the Alexandria database"}, "ground_state": {"method": "r²SCAN", "program": "dft", "energy_above_hull_meV_per_atom": 40, "magnetic_order": "none"}, "notes_on_the_results": {"notes": ["The plasma frequency is 4.98 eV in the ab plane and 4.76 along c, with a root mean square of 4.91. On their own k-mesh, these sums have 0.53 states per eV and atom at the Fermi level.", "The resistivity times λ is 11.3 × 10⁻¹⁶ Ω m² in the ab plane and 13.2 along c, with a harmonic mean of 11.8."]}, "run_times": {"this_property": ["r²SCAN single point with band energies (9 atoms, 375 k-points, bands at 69 k-points): 13 s on 4 vCPUs (AMD EPYC).", "r²SCAN single point with band energies, 4 runs (9 atoms, 375 k-points): from 10 s (bands at 192 k-points) to 14 s (bands at 320 k-points) on 16 vCPUs (AMD EPYC), summing to 49 s.", "BoltzTraP2, band interpolation and Boltzmann transport, 3 runs (9 atoms, 6 bands): from 4 s (69 irreducible k-points) to 6 s (429 irreducible k-points) on 4 vCPUs (Intel Xeon), summing to 15 s.", "Together these used 15 vCPU-minutes."]}}